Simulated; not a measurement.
{"formula": "Y3Pd2Ge4", "space_group": "C2/m", "property": "relaxed structure and formation energy", "method": {"name": "r²SCAN", "program": "dft", "known_error": "On alloys and other crystals with few anions or none in our tests, it missed measured formation enthalpies by 0.05 eV per atom and volumes by 1.5% on average. Its competing phases and elements may have used any of our builds. Put on one zero, their energies agreed within 0.13 meV per atom in nine of ten, but about one magnetic run in fifty ended in another state."}, "notes": ["A learned potential took the relaxation's first steps, and DFT finished it. No distortion of lower symmetry was looked for, except any that an order of spins or orbitals brings, so the crystal may be unstable against one.", "The hull is built from a list of measured and predicted phases of these elements, in the same method. Most of those were relaxed by a learned potential and then loosely by DFT, which in a few left the potential's cell as it was.", "In our tests the cohesive energies of 22 transition metals missed by 0.4 eV per atom on average, and a compound carries its elements' errors in proportion.", "The states at the Fermi level are averaged over about 0.1 eV.", "A label such as Y1 counts that element's sites, in the structure's order.", "The formation energy is relative to hcp Y (ferromagnetic in r²SCAN, unlike the real metal; the moments lower that metal by about 40 meV per Y atom), fcc Pd (ferromagnetic in r²SCAN, unlike the real metal; the moments lower that metal by about 10 meV per Pd atom) and diamond Ge."], "values": {"formation_energy_eV_per_atom": -0.932, "energy_above_hull_meV_per_atom": 20, "cohesive_energy_eV_per_atom": 4.94, "band_gap_eV": 0.0, "states_at_fermi_level_per_eV_per_atom": 0.44, "unenhanced_sommerfeld_coefficient_mJ_per_K2_per_mol_of_atoms": 1.05, "density_g_per_cm3": 6.88, "volume_Å3_per_atom": 20.64, "magnetic_order": "none", "dimensions_of_bonding": 3, "is_polar": false, "nearest_neighbours_Å": {"Pd–Ge": 2.42, "Y–Pd": 3.08, "Y–Ge": 3.12}, "neighbours": {"Y1": "8 Ge (2 at 3.12 and 6 at 3.16 Å) and 4 Pd at 3.16 Å", "Y2": "4 Pd (1 at 3.08, 1 at 3.10 and 2 at 3.21 Å) and 8 Ge at 3.14 to 3.19 Å", "Pd": "3 Ge (1 at 2.42 and 2 at 2.43 Å) and 6 Y at 3.08 to 3.21 Å", "Ge1": "2 Pd at 2.43 Å, 1 Ge at 2.47 Å and 6 Y at 3.12 to 3.16 Å", "Ge2": "1 Pd at 2.42 Å, 2 Ge at 2.51 Å and 6 Y (2 at 3.14, 3 at 3.16 and 1 at 3.19 Å)"}, "shortest_distances_of_other_pairs_Å": {"Y–Y": 3.93}, "lowest_mixture_of_other_formulas": [{"formula": "Y5Pd4Ge6", "space_group": "Immm", "share_of_atoms": 0.802, "formation_energy_eV_per_atom": -1.002, "structure_is_by_analogy": true}, {"formula": "Y2Ge3", "space_group": "Fmmm", "share_of_atoms": 0.123, "formation_energy_eV_per_atom": -0.826, "structure_is_from": "our own calculations"}, {"formula": "Y2PdGe6", "space_group": "Cmce", "share_of_atoms": 0.074, "formation_energy_eV_per_atom": -0.611, "structure_is_by_analogy": true}], "energy_above_that_mixture_meV_per_atom": 20}, "structure": {"cell": {"a": 10.803, "b": 4.283, "c": 8.272, "beta": 103.89}, "sites": [["Y", "2a", 0, 0, 0], ["Y", "4i", 0.3357, 0, 0.3347], ["Pd", "4i", 0.3918, 0, 0.7202], ["Ge", "4i", 0.057, 0, 0.3875], ["Ge", "4i", 0.2778, 0, 0.9384]], "relaxed_in": "r²SCAN", "before_relaxation": {"source": "a calculated one from the Alexandria database", "space_group": "C2/m", "cell": {"a": 10.8, "b": 4.331, "c": 8.318, "beta": 105.12}, "sites": [["Y", "2a", 0, 0, 0], ["Y", "4i", 0.3361, 0, 0.3354], ["Pd", "4i", 0.394, 0, 0.7231], ["Ge", "4i", 0.0609, 0, 0.3917], ["Ge", "4i", 0.2722, 0, 0.9332]]}}, "notes_on_the_results": {"notes": ["Another structure of this formula, one from Alexandria in space group C2/m too, lies 3 meV per atom above the crystal, which counts as a tie, and its volume is about 3% smaller.", "No lower state came from starting with parallel spins."]}, "run_times": {"relaxation_and_ground_state": ["The learned potential PET-MAD, first guess at the structure, which DFT may not use (9 atoms): 10 s on 4 vCPUs (AMD EPYC).", "r²SCAN single point, 2 runs (9 atoms): 17 s (60 k-points, spin-polarised) and 28 s (192 k-points, light settings) on 4 vCPUs (Intel Xeon).", "r²SCAN single point, 3 runs (9 atoms): from 10 s (192 k-points, spin-polarised, light settings) to 21 s (480 k-points) on 16 vCPUs (Intel Xeon), summing to 44 s.", "r²SCAN relaxation (9 atoms, 240 k-points, 6 steps): 13 s on 16 vCPUs (AMD EPYC).", "r²SCAN single point with band energies (9 atoms, 240 k-points, bands at 353 k-points): 24 s on 16 vCPUs (Intel Xeon).", "Together these used 25 vCPU-minutes."]}}